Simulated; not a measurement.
{"film": "amorphous In–Ga–Zn oxide (In:Ga:Zn = 3:2:1)", "defect": "one added H", "method": "Plane-wave PAW DFT in VASP 6.6.1, with the potentials In_d, Ga_d_GW, Zn, O and H, at 450 eV, in a periodic amorphous cell of about 72 metal atoms, made self-consistent at the one k-point (¼, ¼, ¼). Each run begins with a rough one in PBEsol, which in a charged cell gives a BRMIX warning, as it starts from neutral atoms. Every run is a single point at a structure that r²SCAN relaxed in our DFT code, in a cell that a learned potential had quenched. A defect's structure is a minimum from a search about one site. It needn't be the lowest there, nor its charge the stable one. The cell has one defect for about 100 O, and a uniform background cancels any charge. Its O are matched to the perfect film's by the least movement, which also names any vacant site, and a distance from the defect is from the nearest of that site and its H. r²SCAN and LAK are meta-GGAs, and HSE06 is a screened hybrid. A quadrupole coupling, as NMR sees it, is C_Q = eQV_zz/h, where V_zz is the largest principal value in size of the electric field gradient at the nucleus, with the atoms at rest and no spin. η is that tensor's asymmetry, from 0 to 1, and near 1 the sign of C_Q means little. Q is 2.85783 for ²H, −25.58 for ¹⁷O, 772 for ¹¹⁵In, 107 for ⁷¹Ga and 122 for ⁶⁷Zn, in mb (Pyykkö, Mol. Phys. 116, 1328, 2018), the last good to 8%. The cores are frozen, so their polarisation is left out. The atoms described are any H, any hydroxyl's O, the nearest metal to any H on metal and, where electrons are trapped, the nearby metal or pair of metals whose spheres gain most s electrons in r²SCAN. Beside an H, those must also match the metals that hold the electrons in our DFT code. If that leaves no O or no metal, the most changed one is added, which is that within 4 Å whose 1s level the defect moves most, up or down. In, Ga and Zn count as bonded to O within 2.65, 2.35 and 2.5 Å, and to H within 2.45, 2.2 and 2.25, and H to O within 1.3.", "film's_making": "The film is modelled by 8 cubic, periodic and stoichiometric cells of 174 atoms, with no surface and no hydrogen of their own. A learned potential cooled each from a melt, at 10 K/ps from 1,900 to 700 K, at no pressure. r²SCAN relaxed the cells to zero pressure, though a cube keeps a shear stress of about 1 GPa, and aged them: it put a vacancy (neutral, and +2) or a proton at each O, or a hydride beside each metal atom, relaxed, undid that and relaxed again, and kept any form that was over 0.04 eV lower with no O–O or metal–metal bond. A wider search can still find lower ones. A sputtered or ALD film isn't made so, and its structure may differ.", "known_errors": "Against PySCF's r²SCAN with all electrons in 11 small molecules, the gradients at In, Ga and Zn were on average 10 to 12% too small with the usual potentials, and 2 to 4% with semicore ones, which free the next s and p shells. With either they were about 4% too small at O, and 3% too large at H. In four cells of amorphous InGaZnO₄, semicore potentials raised In's by 10%, Ga's by 9% and Zn's by 4%. No value here is corrected for that. In five defects' cells with the usual potentials, a cutoff of 600 eV or four k-points moved an element's in r²SCAN by under 1% on average. No larger cell was tried, and no second code has repeated a film.", "lab_check": "Against seven measured couplings of Zn, Ga and O in crystalline oxides and hydroxides, r²SCAN's median miss was 20%, which misses our bar of 15%, LAK's 20% and HSE06's 18%. r²SCAN's were 20 to 26% too small at three Ga, 43% at the one Zn, and up to 17% too large at three O. With semicore potentials, which we tried afterwards, its median miss was 18%. We found none at In or H, or in a film.", "series": "Quadrupole couplings: added H atoms in amorphous In–Ga–Zn oxide (In:Ga:Zn = 3:2:1)", "cell": {"name": "cell 4, site 166", "atoms_with_no_defect": "In36 Ga24 Zn12 O102", "side_Å": 13.03, "film's_density_g/cm³": 6.15}, "charge": "+1", "hydrogen_is": "a hydroxyl", "atoms_within_4_Å_of_the_defect_or_described_below,_by_their_numbers_in_this_cell,_xyz_in_Å": "H 174: 0.00 0.00 0.00; O 134: 0.55 0.80 0.20; O 168: -0.49 -1.83 0.05; O 136: -2.20 0.72 0.13; Ga 39: 2.30 -0.01 0.53; In 14: -0.86 1.79 1.57; O 153: 1.34 -0.44 -2.25; In 22: 1.40 1.74 -1.77; O 166: 2.21 -1.79 0.48; In 0: -2.48 -1.50 -0.52; In 16: 0.57 -2.42 -1.61; O 115: -0.62 1.68 -2.42; O 132: -0.70 0.36 2.97; Ga 45: -2.21 1.94 -1.32; O 83: -1.45 -1.52 -2.50; O 101: 3.13 1.14 -0.62; O 107: 2.53 0.49 2.24; In 33: 0.52 -3.05 1.47; In 2: -0.32 -0.05 -3.57; O 140: -2.80 -1.88 1.89; O 89: 0.00 -2.07 3.28; In 4: 1.21 -0.32 3.69; Ga 46: -1.96 -0.94 3.32", "nuclei": [{"nucleus": "²H of atom 174", "is": "a hydroxyl's H", "neighbours_(and_how_many_O_each_metal_has)": "nearest O at 0.990 and 1.90 Å; its O has Ga at 1.95 Å (4 O), In at 2.20 Å (5 O), In at 2.35 Å (6 O)", "C_Q_MHz": {"r²SCAN": 0.224, "LAK": 0.223, "HSE06": 0.226}, "η": {"r²SCAN": 0.07, "LAK": 0.07, "HSE06": 0.06}}, {"nucleus": "¹⁷O of atom 134", "is": "a hydroxyl's O", "neighbours_(and_how_many_O_each_metal_has)": "Ga at 1.95 Å (4 O), In at 2.20 Å (5 O), In at 2.35 Å (6 O); H at 0.990 Å", "from_the_defect_Å": 0.99, "in_the_perfect_film": "Ga at 1.85 Å (4 O), In at 2.05 Å (5 O), In at 2.12 Å (6 O)", "moved_from_there_Å": 0.35, "in_the_perfect_film_in_r²SCAN": {"C_Q_MHz": 5.66, "η": 0.46}, "C_Q_MHz": {"r²SCAN": -4.66, "LAK": -5.01, "HSE06": -4.61}, "η": {"r²SCAN": 0.87, "LAK": 0.76, "HSE06": 0.91}}, {"nucleus": "⁷¹Ga of atom 39", "is": "the most changed metal within 4 Å", "neighbours": "O at 1.79, 1.80, 1.83 and 1.95 Å; nearest metal In at 3.02 Å", "from_the_defect_Å": 2.36, "in_the_perfect_film": "O at 1.82, 1.83, 1.85 and 1.86 Å; nearest metal In at 2.90 Å", "moved_from_there_Å": 0.21, "in_the_perfect_film_in_r²SCAN": {"C_Q_MHz": -16.1, "η": 0.69}, "C_Q_MHz": {"r²SCAN": 26.9, "LAK": 27.3, "HSE06": 28.1}, "η": {"r²SCAN": 0.52, "LAK": 0.52, "HSE06": 0.53}}], "other_atoms_within_4_Å": {"columns": "the atom (and its neighbours), its distance from the defect in Å, C_Q in MHz in the perfect film in r²SCAN, the same here in r²SCAN, LAK and HSE06, and η here in r²SCAN", "rows": ["O 168 (In3) 1.90 5.51 3.61 3.31 3.86 0.38", "O 136 (In3Ga) 2.31 4.57 4.18 4.05 4.25 0.33", "In 14 (5 O) 2.53 209 -166 -164 -174 0.84", "O 153 (In3Ga) 2.65 -2.58 -2.77 -2.67 -2.91 0.61", "In 22 (6 O) 2.85 198 195 191 205 0.52", "O 166 (In2Ga, was In3Ga) 2.89 3.58 4.54 4.25 4.72 0.57", "In 0 (6 O) 2.95 -322 -308 -307 -325 0.38", "In 16 (6 O, was 7 O) 2.96 -281 -283 -281 -299 0.58", "O 115 (In2Ga) 3.01 3.86 4.64 4.36 4.84 0.65", "O 132 (In2Ga) 3.08 5.21 5.30 4.90 5.59 0.47", "Ga 45 (4 O) 3.22 12.0 11.1 11.3 11.6 0.50", "O 83 (In4) 3.27 3.15 2.84 2.59 3.09 0.57", "O 101 (In2GaZn) 3.39 -2.06 -2.49 -2.39 -2.55 0.69", "O 107 (InGa2) 3.41 4.81 5.03 4.61 5.24 0.14", "In 33 (6 O) 3.42 217 186 185 193 0.79", "In 2 (5 O) 3.59 250 246 243 261 0.55", "O 140 (In2Ga2) 3.87 -3.24 3.35 3.26 -3.38 0.94", "O 89 (In2Ga2) 3.88 1.86 1.93 1.92 1.96 0.22", "In 4 (6 O) 3.89 -183 -166 -165 -174 0.67", "Ga 46 (5 O) 3.97 16.3 15.6 15.9 16.4 0.15"]}, "run_times": ["r²SCAN ground state, with core levels and field gradients, in VASP, 2 runs (174 to 175 atoms): 538 to 548 s each on 16 vCPUs (AMD EPYC).", "LAK ground state, with core levels and field gradients, in VASP (175 atoms): 619 s on 16 vCPUs (AMD EPYC).", "HSE06 ground state, with core levels and field gradients, in VASP (175 atoms): 3,561 s on 16 vCPUs (AMD EPYC)."]}